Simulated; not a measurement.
{"series": "Ions by the loss of NMe2 from Hf(NMe2)ₙ, in the gas", "what_changes": "the number of NMe2 ligands, n", "about": "These values are gathered from the members' own records, and the series may have further members that aren't given here. A pair of members is compared in the methods that have both. The methods disagree on it if two put it in opposite orders, each by more than any stated margin, and it's otherwise too close to tell if one is within that margin. Signs are counted likewise. A percentage is null where the mean size is within the margin. Agreement between methods doesn't show that they're right.", "quantities": [{"quantity": "the threshold at 0 K of dissociative attachment, with the electron on what is lost, in eV", "methods_and_checks": ["A threshold is the least energy that an electron has to bring for the parts at rest, with no barrier or resonance calculated, and a negative one means that the step gives out energy. Single points in PySCF, in a triple-zeta basis with diffuse functions (quadruple zeta for CCSD(T)), on ωB97X-D3(BJ) structures, with a shared spin–orbit shift and, unless the value is vertical, zero-point energy. A member may never have been made. Each ion has the lowest form that any start reached. Other isomers weren't searched for, and may lie lower. Thresholds of attachment aren't checked against measurements."], "members": [{"member": "e⁻ + Hf(NMe2) → Hf + NMe2⁻", "note": "One determinant may give only part of the spin–orbit lowering of the free Hf, so thresholds that produce it may be too high.", "ωB97M-V": 3.4, "PBE0-D3(BJ)": 3.48, "r²SCAN-D4": 3.44, "B2GP-PLYP-D3(BJ)": 3.57, "CCSD(T)": 3.51}, {"member": "e⁻ + Hf(NMe2)2 → Hf(NMe2) + NMe2⁻", "ωB97M-V": 3.42, "PBE0-D3(BJ)": 3.42, "r²SCAN-D4": 3.29, "B2GP-PLYP-D3(BJ)": 3.55, "CCSD(T)": 3.55}, {"member": "e⁻ + Hf(NMe2)3 → Hf(NMe2)2 + NMe2⁻", "ωB97M-V": 3.16, "PBE0-D3(BJ)": 3.35, "r²SCAN-D4": 3.52, "B2GP-PLYP-D3(BJ)": 3.33}, {"member": "e⁻ + Hf(NMe2)4 → Hf(NMe2)3 + NMe2⁻", "ωB97M-V": 3.69, "PBE0-D3(BJ)": 3.55, "r²SCAN-D4": 3.44, "B2GP-PLYP-D3(BJ)": 3.73}], "agreement": {"margin": 0.05, "all methods": {"on_each_member's_sign": {"agree": 4, "disagree": 0}, "on_each_pair's_order": {"agree": 1, "disagree": 3, "too_close_to_tell": 2}}, "PBE0-D3(BJ) against ωB97M-V": {"on_each_member's_sign": {"agree": 4, "disagree": 0}, "on_each_pair's_order": {"agree": 5, "disagree": 0, "too_close_to_tell": 1}, "mean_difference": 0.0325, "mean_absolute_difference_as_percent_of_the_mean_size": 3.0, "mean_absolute_difference_in_changes_between_members_as_percent_of_their_mean_size": 66.5}, "r²SCAN-D4 against ωB97M-V": {"on_each_member's_sign": {"agree": 4, "disagree": 0}, "on_each_pair's_order": {"agree": 1, "disagree": 3, "too_close_to_tell": 2}, "mean_difference": 0.005, "mean_absolute_difference_as_percent_of_the_mean_size": 5.7, "mean_absolute_difference_in_changes_between_members_as_percent_of_their_mean_size": 124.2}, "B2GP-PLYP-D3(BJ) against ωB97M-V": {"on_each_member's_sign": {"agree": 4, "disagree": 0}, "on_each_pair's_order": {"agree": 5, "disagree": 0, "too_close_to_tell": 1}, "mean_difference": 0.127, "mean_absolute_difference_as_percent_of_the_mean_size": 3.7, "mean_absolute_difference_in_changes_between_members_as_percent_of_their_mean_size": 26.7}, "CCSD(T) against ωB97M-V": {"on_each_member's_sign": {"agree": 2, "disagree": 0}, "on_each_pair's_order": {"agree": 0, "disagree": 0, "too_close_to_tell": 1}, "mean_difference": 0.12, "mean_absolute_difference_as_percent_of_the_mean_size": 3.5, "mean_absolute_difference_in_changes_between_members_as_percent_of_their_mean_size": null}}}, {"quantity": "the threshold at 0 K of dissociative ionisation, in eV", "methods_and_checks": ["A threshold is the least energy that an electron has to bring for the parts at rest, with no barrier or resonance calculated, and a negative one means that the step gives out energy. Single points in PySCF, in a triple-zeta basis with diffuse functions (quadruple zeta for CCSD(T)), on ωB97X-D3(BJ) structures, with a shared spin–orbit shift and, unless the value is vertical, zero-point energy. A member may never have been made. Each ion has the lowest form that any start reached. Other isomers weren't searched for, and may lie lower. The check that follows covers only the members that are marked as within it. On 16 measured thresholds of dissociative ionisation (of halomethanes, three hydrides and three carbonyls), ωB97M-V is off by a mean of 0.25 eV (2.1%), which passes the limit of 3% that was set beforehand, as do its trends."], "members": [{"member": "e⁻ + Hf(NMe2) → Hf⁺ + NMe2 + 2 e⁻", "note": "In ωB97M-V, Hf⁺ is a mixture of spins (⟨S²⟩ is 0.91, against 0.75 for a pure doublet), and no energy is corrected for that. One determinant may give only part of the spin–orbit lowering of the free Hf⁺, so thresholds that produce it may be too high.", "ωB97M-V": 10.33, "PBE0-D3(BJ)": 10.45, "r²SCAN-D4": 10.39, "B2GP-PLYP-D3(BJ)": 10.53, "CCSD(T)": 10.45}, {"member": "e⁻ + Hf(NMe2)2 → Hf(NMe2)⁺ + NMe2 + 2 e⁻", "note": "In the reference determinant of CCSD(T), Hf(NMe2)⁺ is a mixture of spins (⟨S²⟩ is 0.42, against 0.00 for a pure singlet), which makes CCSD(T) less sure.", "ωB97M-V": 9.78, "PBE0-D3(BJ)": 9.71, "r²SCAN-D4": 9.57, "B2GP-PLYP-D3(BJ)": 9.82, "CCSD(T)": 9.99}, {"member": "e⁻ + Hf(NMe2)3 → Hf(NMe2)2⁺ + NMe2 + 2 e⁻", "ωB97M-V": 9.5, "PBE0-D3(BJ)": 9.36, "r²SCAN-D4": 9.36, "B2GP-PLYP-D3(BJ)": 9.51}, {"member": "e⁻ + Hf(NMe2)4 → Hf(NMe2)3⁺ + NMe2 + 2 e⁻", "ωB97M-V": 9.38, "PBE0-D3(BJ)": 9.19, "r²SCAN-D4": 9.09, "B2GP-PLYP-D3(BJ)": 9.36}], "agreement": {"margin": 0.05, "all methods": {"on_each_member's_sign": {"agree": 4, "disagree": 0}, "on_each_pair's_order": {"agree": 6, "disagree": 0}}, "PBE0-D3(BJ) against ωB97M-V": {"on_each_member's_sign": {"agree": 4, "disagree": 0}, "on_each_pair's_order": {"agree": 6, "disagree": 0}, "mean_difference": -0.07, "mean_absolute_difference_as_percent_of_the_mean_size": 1.3, "mean_absolute_difference_in_changes_between_members_as_percent_of_their_mean_size": 31.9}, "r²SCAN-D4 against ωB97M-V": {"on_each_member's_sign": {"agree": 4, "disagree": 0}, "on_each_pair's_order": {"agree": 6, "disagree": 0}, "mean_difference": -0.145, "mean_absolute_difference_as_percent_of_the_mean_size": 1.8, "mean_absolute_difference_in_changes_between_members_as_percent_of_their_mean_size": 35.8}, "B2GP-PLYP-D3(BJ) against ωB97M-V": {"on_each_member's_sign": {"agree": 4, "disagree": 0}, "on_each_pair's_order": {"agree": 6, "disagree": 0}, "mean_difference": 0.0575, "mean_absolute_difference_as_percent_of_the_mean_size": 0.7, "mean_absolute_difference_in_changes_between_members_as_percent_of_their_mean_size": 22.0}, "CCSD(T) against ωB97M-V": {"on_each_member's_sign": {"agree": 2, "disagree": 0}, "on_each_pair's_order": {"agree": 1, "disagree": 0}, "mean_difference": 0.165, "mean_absolute_difference_as_percent_of_the_mean_size": 1.6, "mean_absolute_difference_in_changes_between_members_as_percent_of_their_mean_size": 16.4}}}, {"quantity": "the threshold at 0 K of dissociative attachment, with the electron on what remains, in eV", "methods_and_checks": ["A threshold is the least energy that an electron has to bring for the parts at rest, with no barrier or resonance calculated, and a negative one means that the step gives out energy. Single points in PySCF, in a triple-zeta basis with diffuse functions (quadruple zeta for CCSD(T)), on ωB97X-D3(BJ) structures, with a shared spin–orbit shift and, unless the value is vertical, zero-point energy. A member may never have been made. Each ion has the lowest form that any start reached. Other isomers weren't searched for, and may lie lower. Thresholds of attachment aren't checked against measurements."], "members": [{"member": "e⁻ + Hf(NMe2)3 → Hf(NMe2)2⁻ + NMe2", "ωB97M-V": 3.72, "PBE0-D3(BJ)": 3.66, "r²SCAN-D4": 3.67, "B2GP-PLYP-D3(BJ)": 3.85}, {"member": "e⁻ + Hf(NMe2)4 → Hf(NMe2)3⁻ + NMe2", "ωB97M-V": 4.04, "PBE0-D3(BJ)": 3.85, "r²SCAN-D4": 3.76, "B2GP-PLYP-D3(BJ)": 3.98}], "agreement": {"margin": 0.05, "all methods": {"on_each_member's_sign": {"agree": 2, "disagree": 0}, "on_each_pair's_order": {"agree": 1, "disagree": 0}}, "PBE0-D3(BJ) against ωB97M-V": {"on_each_member's_sign": {"agree": 2, "disagree": 0}, "on_each_pair's_order": {"agree": 1, "disagree": 0}, "mean_difference": -0.125, "mean_absolute_difference_as_percent_of_the_mean_size": 3.2, "mean_absolute_difference_in_changes_between_members_as_percent_of_their_mean_size": 40.6}, "r²SCAN-D4 against ωB97M-V": {"on_each_member's_sign": {"agree": 2, "disagree": 0}, "on_each_pair's_order": {"agree": 1, "disagree": 0}, "mean_difference": -0.165, "mean_absolute_difference_as_percent_of_the_mean_size": 4.3, "mean_absolute_difference_in_changes_between_members_as_percent_of_their_mean_size": 71.9}, "B2GP-PLYP-D3(BJ) against ωB97M-V": {"on_each_member's_sign": {"agree": 2, "disagree": 0}, "on_each_pair's_order": {"agree": 1, "disagree": 0}, "mean_difference": 0.035, "mean_absolute_difference_as_percent_of_the_mean_size": 2.4, "mean_absolute_difference_in_changes_between_members_as_percent_of_their_mean_size": 59.4}}}]}